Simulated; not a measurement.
{"material": "amorphous La₀.₉Ti₀.₁O₁.₅₅ on 4H-SiC", "family": "amorphous insulators on GaN and silicon carbide", "design": {"channel": "4H-SiC", "host": "La", "guest": "Ti", "share": 0.1, "nitrogen": 0}, "what": "one periodic stack of amorphous La₀.₉Ti₀.₁O₁.₅₅ and 4H-SiC(0001), with two interfaces", "formula": "La30Ti3C120H24O63Si120", "method": "Quenched from the melt with the learned potential PET-MAD, and partly relaxed in r²SCAN with the channel's inner planes held. The barriers use this stack's line-up, HSE06 edges for the channel, and dielectric-dependent PBE0 edges for the vibrating glass. The channel is two mirrored halves, whose backs are capped with hydrogen and face each other across a gap.", "check_against_measurements": {"summary": "Barriers for holes were compared with 18 photoemission values from three groups, mostly of simple oxides on GaN. A change of insulator within one group's values was 0.63 eV off, against 1.03 eV for predicting no change, but among the metal oxides alone it was hardly better than predicting no change. Barriers for electrons failed the same check (1.6 eV off, no better than no change), and oxynitrides, the interface's own dipole and the other properties are unchecked.", "properties": {"barrier for holes": {"bar": "missed, with an error in a change of 0.63 eV, where 0.5 was allowed and predicting no change gives 1.03", "least_change_taken_as_resolved": "0.65 eV"}}, "failed": {"barrier for electrons": "an error in a change of 1.63 eV, against a bar of 0.50 and 1.60 for predicting no change"}}, "known_limit": "Against 12 measured cases on GaN and SiC, ten of this method's conduction edges were within about 0.8 eV, as often high as low. MgO's was about 3 eV too low, and that of an oxide of Al and Ti 1.5 eV too high. So a change in the barrier for electrons between insulators was no better than predicting none.", "caveats": ["By our own rule, a cell is partly crystallised if its cations' strongest Bragg peak is over half a perfect crystal's. Glassy ones have 0.15 to 0.4 of it, and some lie between.", "The hybrid's gaps of these glasses can miss those of real films by about 2 eV either way. Silica's is 9.9 eV against a measured 8.9 (Afanas'ev and Stesmans, 2000), and MgO's barriers on GaN are 2.3 eV for holes and 0.1 for electrons, against a measured 1.2 and 2.8 (Supardan and colleagues, 2019)."], "quench_ps": 13.8, "partly_crystallised": false, "strongest_bragg_peak_of_the_cations": 0.354, "barriers_ev": {"electrons": 0.357, "holes": 1.621}, "r2scan_gap_at_one_k_point_ev": 1.5, "largest_force_left_ev_angstrom": 0.132, "structure_from_learned_potential": {"lattice_angstrom": [[9.228, 5.328, 0.0], [-9.228, 5.328, 0.0], [0.0, 0.0, 46.094]], "sites_fractional": [["Si", 0.0064, 0.5004, 0.5946], ["Si", 0.1684, 0.8334, 0.5966], ["Si", 0.9961, 0.0029, 0.5939], ["Si", 0.1664, 0.3325, 0.591], ["Si", 0.3358, 0.672, 0.596], ["Si", 0.3303, 0.1632, 0.5945], ["Si", 0.4973, 0.4973, 0.5959], ["Si", 0.668, 0.8405, 0.5943], ["Si", 0.4986, 0.0007, 0.5967], ["Si", 0.6682, 0.3345, 0.5967], ["Si", 0.8319, 0.6696, 0.5957], ["Si", 0.8362, 0.1703, 0.5946], ["C", 0.169, 0.669, 0.5813], ["C", 0.3328, 0.9983, 0.5813], ["C", 0.1665, 0.1663, 0.5799], ["C", 0.3346, 0.5036, 0.5815], ["C", 0.4995, 0.8361, 0.5812], ["C", 0.5, 0.3328, 0.5818], ["C", 0.6642, 0.6675, 0.5818], ["C", 0.8324, 0.0032, 0.5796], ["C", 0.666, 0.1674, 0.5821], ["C", 0.8359, 0.5018, 0.5823], ["C", 0.001, 0.8348, 0.582], ["C", 0.0008, 0.3342, 0.5796], ["Si", 0.1673, 0.6676, 0.5403], ["Si", 0.3333, 0.9992, 0.5404], ["Si", 0.1666, 0.1666, 0.5394], ["Si", 0.3336, 0.5008, 0.5401], ["Si", 0.4996, 0.834, 0.5403], ["Si", 0.5004, 0.3333, 0.5406], ["Si", 0.6661, 0.6666, 0.5405], ["Si", 0.8328, 0.0005, 0.5396], ["Si", 0.6659, 0.1665, 0.5408], ["Si", 0.8336, 0.5002, 0.5408], ["Si", 0.0004, 0.8332, 0.5406], ["Si", 0.0, 0.3333, 0.5393], ["C", 0.1667, 0.5, 0.5264], ["C", 0.3333, 0.8333, 0.5264], ["C", 0.1667, 1.0, 0.5264], ["C", 0.3333, 0.3333, 0.5264], ["C", 0.5, 0.6667, 0.5264], ["C", 0.5, 0.1667, 0.5264], ["C", 0.6667, 0.5, 0.5264], ["C", 0.8333, 0.8333, 0.5264], ["C", 0.6667, 1.0, 0.5264], ["C", 0.8333, 0.3333, 0.5264], ["C", 0.0, 0.6667, 0.5264], ["C", 0.0, 0.1667, 0.5264], ["Si", 0.1667, 0.5, 0.4853], ["Si", 0.3333, 0.8333, 0.4853], ["Si", 0.1667, 1.0, 0.4853], ["Si", 0.3333, 0.3333, 0.4853], ["Si", 0.5, 0.6667, 0.4853], ["Si", 0.5, 0.1667, 0.4853], ["Si", 0.6667, 0.5, 0.4853], ["Si", 0.8333, 0.8333, 0.4853], ["Si", 0.6667, 1.0, 0.4853], ["Si", 0.8333, 0.3333, 0.4853], ["Si", 0.0, 0.6667, 0.4853], ["Si", 0.0, 0.1667, 0.4853], ["C", 0.1667, 0.6667, 0.4716], ["C", 0.3333, 0.0, 0.4716], ["C", 0.1667, 0.1667, 0.4716], ["C", 0.3333, 0.5, 0.4716], ["C", 0.5, 0.8333, 0.4716], ["C", 0.5, 0.3333, 0.4716], ["C", 0.6667, 0.6667, 0.4716], ["C", 0.8333, 0.0, 0.4716], ["C", 0.6667, 0.1667, 0.4716], ["C", 0.8333, 0.5, 0.4716], ["C", 0.0, 0.8333, 0.4716], ["C", 0.0, 0.3333, 0.4716], ["Si", 0.1667, 0.6667, 0.4306], ["Si", 0.3333, 0.0, 0.4306], ["Si", 0.1667, 0.1667, 0.4306], ["Si", 0.3333, 0.5, 0.4306], ["Si", 0.5, 0.8333, 0.4306], ["Si", 0.5, 0.3333, 0.4306], ["Si", 0.6667, 0.6667, 0.4306], ["Si", 0.8333, 0.0, 0.4306], ["Si", 0.6667, 0.1667, 0.4306], ["Si", 0.8333, 0.5, 0.4306], ["Si", 0.0, 0.8333, 0.4306], ["Si", 0.0, 0.3333, 0.4306], ["C", 1.0, 0.5, 0.4171], ["C", 0.1667, 0.8333, 0.4171], ["C", 0.0, 0.0, 0.4171], ["C", 0.1667, 0.3333, 0.4171], ["C", 0.3333, 0.6667, 0.4171], ["C", 0.3333, 0.1667, 0.4171], ["C", 0.5, 0.5, 0.4171], ["C", 0.6667, 0.8333, 0.4171], ["C", 0.5, 1.0, 0.4171], ["C", 0.6667, 0.3333, 0.4171], ["C", 0.8333, 0.6667, 0.4171], ["C", 0.8333, 0.1667, 0.4171], ["Si", 1.0, 0.5, 0.376], ["Si", 0.1667, 0.8333, 0.376], ["Si", 0.0, 0.0, 0.376], ["Si", 0.1667, 0.3333, 0.376], ["Si", 0.3333, 0.6667, 0.376], ["Si", 0.3333, 0.1667, 0.376], ["Si", 0.5, 0.5, 0.376], ["Si", 0.6667, 0.8333, 0.376], ["Si", 0.5, 1.0, 0.376], ["Si", 0.6667, 0.3333, 0.376], ["Si", 0.8333, 0.6667, 0.376], ["Si", 0.8333, 0.1667, 0.376], ["C", 0.1667, 0.6667, 0.3623], ["C", 0.3333, 0.0, 0.3623], ["C", 0.1667, 0.1667, 0.3623], ["C", 0.3333, 0.5, 0.3623], ["C", 0.5, 0.8333, 0.3623], ["C", 0.5, 0.3333, 0.3623], ["C", 0.6667, 0.6667, 0.3623], ["C", 0.8333, 0.0, 0.3623], ["C", 0.6667, 0.1667, 0.3623], ["C", 0.8333, 0.5, 0.3623], ["C", 0.0, 0.8333, 0.3623], ["C", 0.0, 0.3333, 0.3623], ["H", 0.1667, 0.6667, 0.3391], ["H", 0.3333, 0.0, 0.3391], ["H", 0.1667, 0.1667, 0.3391], ["H", 0.3333, 0.5, 0.3391], ["H", 0.5, 0.8333, 0.3391], ["H", 0.5, 0.3333, 0.3391], ["H", 0.6667, 0.6667, 0.3391], ["H", 0.8333, 0.0, 0.3391], ["H", 0.6667, 0.1667, 0.3391], ["H", 0.8333, 0.5, 0.3391], ["H", 0.0, 0.8333, 0.3391], ["H", 0.0, 0.3333, 0.3391], ["Si", 0.9998, 0.5023, 0.9993], ["Si", 0.1704, 0.8384, 0.0004], ["Si", 0.0002, 0.9989, 0.0032], ["Si", 0.1588, 0.3301, 0.0001], ["Si", 0.3276, 0.6629, 0.9994], ["Si", 0.3318, 0.1676, 0.9987], ["Si", 0.4956, 0.4978, 0.9994], ["Si", 0.6673, 0.8293, 0.9991], ["Si", 0.5005, 0.9953, 0.9995], ["Si", 0.6661, 0.3325, 0.9976], ["Si", 0.837, 0.6672, 0.0], ["Si", 0.8308, 0.1626, 0.9996], ["C", 0.1651, 0.6681, 0.0138], ["C", 0.3367, 0.0032, 0.0135], ["C", 0.1666, 0.1671, 0.014], ["C", 0.3289, 0.4968, 0.0135], ["C", 0.4997, 0.8287, 0.0132], ["C", 0.4996, 0.3328, 0.0127], ["C", 0.6666, 0.6639, 0.0131], ["C", 0.8309, 0.9973, 0.014], ["C", 0.6657, 0.1655, 0.0128], ["C", 0.8318, 0.4985, 0.0132], ["C", 0.0012, 0.8329, 0.0146], ["C", 0.995, 0.3325, 0.0137], ["Si", 0.1664, 0.6668, 0.0545], ["Si", 0.3344, 0.0009, 0.0543], ["Si", 0.167, 0.1668, 0.0548], ["Si", 0.3326, 0.4995, 0.0543], ["Si", 0.5, 0.8324, 0.0542], ["Si", 0.5002, 0.3332, 0.0539], ["Si", 0.6664, 0.666, 0.0542], ["Si", 0.8329, 0.9995, 0.0549], ["Si", 0.6665, 0.1669, 0.054], ["Si", 0.8327, 0.4993, 0.0541], ["Si", 0.0002, 0.8332, 0.0551], ["Si", 0.9989, 0.3335, 0.0544], ["C", 0.1667, 0.5, 0.0682], ["C", 0.3333, 0.8333, 0.0682], ["C", 0.1667, 1.0, 0.0682], ["C", 0.3333, 0.3333, 0.0682], ["C", 0.5, 0.6667, 0.0682], ["C", 0.5, 0.1667, 0.0682], ["C", 0.6667, 0.5, 0.0682], ["C", 0.8333, 0.8333, 0.0682], ["C", 0.6667, 1.0, 0.0682], ["C", 0.8333, 0.3333, 0.0682], ["C", 0.0, 0.6667, 0.0682], ["C", 0.0, 0.1667, 0.0682], ["Si", 0.1667, 0.5, 0.1092], ["Si", 0.3333, 0.8333, 0.1092], ["Si", 0.1667, 1.0, 0.1092], ["Si", 0.3333, 0.3333, 0.1092], ["Si", 0.5, 0.6667, 0.1092], ["Si", 0.5, 0.1667, 0.1092], ["Si", 0.6667, 0.5, 0.1092], ["Si", 0.8333, 0.8333, 0.1092], ["Si", 0.6667, 1.0, 0.1092], ["Si", 0.8333, 0.3333, 0.1092], ["Si", 0.0, 0.6667, 0.1092], ["Si", 0.0, 0.1667, 0.1092], ["C", 0.1667, 0.6667, 0.1229], ["C", 0.3333, 0.0, 0.1229], ["C", 0.1667, 0.1667, 0.1229], ["C", 0.3333, 0.5, 0.1229], ["C", 0.5, 0.8333, 0.1229], ["C", 0.5, 0.3333, 0.1229], ["C", 0.6667, 0.6667, 0.1229], ["C", 0.8333, 0.0, 0.1229], ["C", 0.6667, 0.1667, 0.1229], ["C", 0.8333, 0.5, 0.1229], ["C", 0.0, 0.8333, 0.1229], ["C", 0.0, 0.3333, 0.1229], ["Si", 0.1667, 0.6667, 0.1639], ["Si", 0.3333, 0.0, 0.1639], ["Si", 0.1667, 0.1667, 0.1639], ["Si", 0.3333, 0.5, 0.1639], ["Si", 0.5, 0.8333, 0.1639], ["Si", 0.5, 0.3333, 0.1639], ["Si", 0.6667, 0.6667, 0.1639], ["Si", 0.8333, 0.0, 0.1639], ["Si", 0.6667, 0.1667, 0.1639], ["Si", 0.8333, 0.5, 0.1639], ["Si", 0.0, 0.8333, 0.1639], ["Si", 0.0, 0.3333, 0.1639], ["C", 1.0, 0.5, 0.1774], ["C", 0.1667, 0.8333, 0.1774], ["C", 0.0, 0.0, 0.1774], ["C", 0.1667, 0.3333, 0.1774], ["C", 0.3333, 0.6667, 0.1774], ["C", 0.3333, 0.1667, 0.1774], ["C", 0.5, 0.5, 0.1774], ["C", 0.6667, 0.8333, 0.1774], ["C", 0.5, 1.0, 0.1774], ["C", 0.6667, 0.3333, 0.1774], ["C", 0.8333, 0.6667, 0.1774], ["C", 0.8333, 0.1667, 0.1774], ["Si", 1.0, 0.5, 0.2185], ["Si", 0.1667, 0.8333, 0.2185], ["Si", 0.0, 0.0, 0.2185], ["Si", 0.1667, 0.3333, 0.2185], ["Si", 0.3333, 0.6667, 0.2185], ["Si", 0.3333, 0.1667, 0.2185], ["Si", 0.5, 0.5, 0.2185], ["Si", 0.6667, 0.8333, 0.2185], ["Si", 0.5, 1.0, 0.2185], ["Si", 0.6667, 0.3333, 0.2185], ["Si", 0.8333, 0.6667, 0.2185], ["Si", 0.8333, 0.1667, 0.2185], ["C", 0.1667, 0.6667, 0.2322], ["C", 0.3333, 0.0, 0.2322], ["C", 0.1667, 0.1667, 0.2322], ["C", 0.3333, 0.5, 0.2322], ["C", 0.5, 0.8333, 0.2322], ["C", 0.5, 0.3333, 0.2322], ["C", 0.6667, 0.6667, 0.2322], ["C", 0.8333, 0.0, 0.2322], ["C", 0.6667, 0.1667, 0.2322], ["C", 0.8333, 0.5, 0.2322], ["C", 0.0, 0.8333, 0.2322], ["C", 0.0, 0.3333, 0.2322], ["H", 0.1667, 0.6667, 0.2554], ["H", 0.3333, 0.0, 0.2554], ["H", 0.1667, 0.1667, 0.2554], ["H", 0.3333, 0.5, 0.2554], ["H", 0.5, 0.8333, 0.2554], ["H", 0.5, 0.3333, 0.2554], ["H", 0.6667, 0.6667, 0.2554], ["H", 0.8333, 0.0, 0.2554], ["H", 0.6667, 0.1667, 0.2554], ["H", 0.8333, 0.5, 0.2554], ["H", 0.0, 0.8333, 0.2554], ["H", 0.0, 0.3333, 0.2554], ["La", 0.2864, 0.3396, 0.9295], ["O", 0.6767, 0.2066, 0.7058], ["O", 0.8947, 0.5602, 0.842], ["O", 0.0356, 0.1997, 0.9033], ["La", 0.6324, 0.6902, 0.6628], ["O", 0.8522, 0.5021, 0.9104], ["La", 0.0574, 0.7077, 0.9299], ["O", 0.3323, 0.8256, 0.7503], ["O", 0.6673, 0.3322, 0.9621], ["La", 0.6828, 0.3796, 0.8724], ["O", 0.4185, 0.911, 0.8987], ["O", 0.3159, 0.1499, 0.6292], ["O", 0.4831, 0.4874, 0.6314], ["O", 0.1513, 0.7846, 0.8069], ["O", 0.6848, 0.1925, 0.9021], ["O", 0.294, 0.2921, 0.833], ["La", 0.2858, 0.0254, 0.8278], ["La", 0.8786, 0.2994, 0.7365], ["O", 0.8974, 0.0719, 0.7512], ["La", 0.9162, 0.643, 0.7902], ["O", 0.9268, 0.8099, 0.9109], ["O", 0.9071, 0.5367, 0.74], ["O", 0.9487, 0.7417, 0.6892], ["O", 0.6701, 0.3398, 0.6322], ["La", 0.6878, 0.5481, 0.7318], ["O", 0.6632, 0.1161, 0.7656], ["O", 0.049, 0.3458, 0.7019], ["O", 0.2291, 0.2356, 0.6765], ["La", 0.4144, 0.3981, 0.7869], ["La", 0.481, 0.7806, 0.9303], ["Ti", 0.3342, 0.8341, 0.6618], ["O", 0.3379, 0.6765, 0.6316], ["O", 0.489, 0.4985, 0.964], ["O", 0.4113, 0.1571, 0.7869], ["O", 0.5012, 0.916, 0.8153], ["O", 0.673, 0.8587, 0.6292], ["La", 0.6746, 0.5571, 0.9307], ["La", 0.4108, 0.6883, 0.7224], ["O", 0.4917, 0.9935, 0.6325], ["La", 0.6505, 0.2449, 0.8024], ["O", 0.177, 0.8304, 0.6325], ["La", 0.2091, 0.2744, 0.7228], ["La", 0.4658, 0.092, 0.7354], ["O", 0.2056, 0.6762, 0.6846], ["O", 0.9362, 0.4238, 0.7948], ["O", 0.4829, 0.628, 0.8121], ["La", 0.1988, 0.4425, 0.6583], ["O", 0.4513, 0.3114, 0.7328], ["La", 0.1056, 0.7787, 0.7233], ["La", 0.4103, 0.5213, 0.8575], ["O", 0.3183, 0.9692, 0.687], ["La", 0.4712, 0.2898, 0.6648], ["O", 0.8202, 0.9317, 0.6923], ["La", 0.8945, 0.3198, 0.9295], ["La", 0.3051, 0.6955, 0.7966], ["La", 0.6186, 0.0095, 0.8653], ["Ti", 0.977, 0.4479, 0.8334], ["La", 0.8958, 0.9836, 0.9351], ["O", 0.3145, 0.6566, 0.9646], ["O", 0.3244, 0.1741, 0.9634], ["O", 0.5248, 0.1654, 0.8466], ["O", 0.6807, 0.8286, 0.9635], ["O", 0.8293, 0.1455, 0.9644], ["O", 0.9022, 0.7851, 0.7533], ["O", 0.1629, 0.49, 0.8402], ["O", 0.8552, 0.6779, 0.9648], ["O", 0.6619, 0.4658, 0.7857], ["La", 0.7108, 0.0605, 0.6658], ["O", 0.0805, 0.9931, 0.8529], ["O", 0.824, 0.6721, 0.6311], ["O", 0.1357, 0.3145, 0.9654], ["O", 0.4915, 0.3319, 0.9078], ["O", 0.2959, 0.4934, 0.759], ["O", 0.0246, 0.4938, 0.6296], ["O", 0.9876, 0.0146, 0.6282], ["O", 0.8478, 0.2718, 0.8478], ["La", 0.8408, 0.8058, 0.8644], ["O", 0.7171, 0.8953, 0.8978], ["O", 0.6675, 0.5015, 0.684], ["O", 0.001, 0.5093, 0.964], ["O", 0.4019, 0.5243, 0.6905], ["O", 0.6508, 0.7665, 0.7417], ["O", 0.5014, 0.9829, 0.9645], ["O", 0.1733, 0.8548, 0.9655], ["O", 0.0887, 0.0094, 0.7207], ["La", 0.0441, 0.1835, 0.8516], ["O", 0.4968, 0.8447, 0.6806], ["Ti", 0.8878, 0.9281, 0.7289], ["La", 0.47, 0.12, 0.9301], ["La", 0.6879, 0.9172, 0.7869], ["O", 0.3759, 0.5575, 0.9049], ["O", 0.6448, 0.5808, 0.8726], ["La", 0.0965, 0.9799, 0.6643], ["La", 0.8848, 0.5377, 0.6615], ["O", 0.8076, 0.9755, 0.8331], ["O", 0.8499, 0.1864, 0.6293]]}, "structure_after_r2scan": {"lattice_angstrom": [[9.228, 5.328, 0.0], [-9.228, 5.328, 0.0], [0.0, 0.0, 46.094]], "sites_fractional": [["Si", 0.0078, 0.501, 0.5945], ["Si", 0.1692, 0.8335, 0.5964], ["Si", 0.9951, 0.0006, 0.5939], ["Si", 0.1664, 0.3311, 0.5853], ["Si", 0.3356, 0.6728, 0.5958], ["Si", 0.3332, 0.1632, 0.5945], ["Si", 0.4997, 0.4967, 0.596], ["Si", 0.6682, 0.8389, 0.5942], ["Si", 0.4996, 0.9996, 0.5965], ["Si", 0.6692, 0.3334, 0.5967], ["Si", 0.8335, 0.6686, 0.5955], ["Si", 0.8355, 0.1677, 0.5944], ["C", 0.1694, 0.6689, 0.5811], ["C", 0.3339, 0.9984, 0.5813], ["C", 0.1672, 0.165, 0.58], ["C", 0.3342, 0.5018, 0.582], ["C", 0.5001, 0.8348, 0.581], ["C", 0.5012, 0.3325, 0.5818], ["C", 0.6652, 0.6666, 0.5819], ["C", 0.8327, 0.0019, 0.5796], ["C", 0.6667, 0.1667, 0.582], ["C", 0.8368, 0.5008, 0.5824], ["C", 0.0017, 0.8344, 0.5819], ["C", 0.0007, 0.3333, 0.5795], ["Si", 0.1674, 0.6682, 0.5403], ["Si", 0.3339, 0.9993, 0.5405], ["Si", 0.1666, 0.1654, 0.5388], ["Si", 0.3342, 0.5013, 0.5394], ["Si", 0.4996, 0.8342, 0.5404], ["Si", 0.5011, 0.3331, 0.5406], ["Si", 0.6666, 0.6664, 0.5406], ["Si", 0.8323, 0.9998, 0.5396], ["Si", 0.6657, 0.1658, 0.5408], ["Si", 0.8339, 0.5004, 0.5408], ["Si", 0.0002, 0.8329, 0.5407], ["Si", 0.9991, 0.333, 0.5386], ["C", 0.1667, 0.5, 0.5264], ["C", 0.3333, 0.8333, 0.5264], ["C", 0.1667, 1.0, 0.5264], ["C", 0.3333, 0.3333, 0.5264], ["C", 0.5, 0.6667, 0.5264], ["C", 0.5, 0.1667, 0.5264], ["C", 0.6667, 0.5, 0.5264], ["C", 0.8333, 0.8333, 0.5264], ["C", 0.6667, 1.0, 0.5264], ["C", 0.8333, 0.3333, 0.5264], ["C", 0.0, 0.6667, 0.5264], ["C", 0.0, 0.1667, 0.5264], ["Si", 0.1667, 0.5, 0.4853], ["Si", 0.3333, 0.8333, 0.4853], ["Si", 0.1667, 1.0, 0.4853], ["Si", 0.3333, 0.3333, 0.4853], ["Si", 0.5, 0.6667, 0.4853], ["Si", 0.5, 0.1667, 0.4853], ["Si", 0.6667, 0.5, 0.4853], ["Si", 0.8333, 0.8333, 0.4853], ["Si", 0.6667, 1.0, 0.4853], ["Si", 0.8333, 0.3333, 0.4853], ["Si", 0.0, 0.6667, 0.4853], ["Si", 0.0, 0.1667, 0.4853], ["C", 0.1667, 0.6667, 0.4716], ["C", 0.3333, 0.0, 0.4716], ["C", 0.1667, 0.1667, 0.4716], ["C", 0.3333, 0.5, 0.4716], ["C", 0.5, 0.8333, 0.4716], ["C", 0.5, 0.3333, 0.4716], ["C", 0.6667, 0.6667, 0.4716], ["C", 0.8333, 0.0, 0.4716], ["C", 0.6667, 0.1667, 0.4716], ["C", 0.8333, 0.5, 0.4716], ["C", 0.0, 0.8333, 0.4716], ["C", 0.0, 0.3333, 0.4716], ["Si", 0.1667, 0.6667, 0.4306], ["Si", 0.3333, 0.0, 0.4306], ["Si", 0.1667, 0.1667, 0.4306], ["Si", 0.3333, 0.5, 0.4306], ["Si", 0.5, 0.8333, 0.4306], ["Si", 0.5, 0.3333, 0.4306], ["Si", 0.6667, 0.6667, 0.4306], ["Si", 0.8333, 0.0, 0.4306], ["Si", 0.6667, 0.1667, 0.4306], ["Si", 0.8333, 0.5, 0.4306], ["Si", 0.0, 0.8333, 0.4306], ["Si", 0.0, 0.3333, 0.4306], ["C", 1.0, 0.5, 0.4171], ["C", 0.1667, 0.8333, 0.4171], ["C", 0.0, 0.0, 0.4171], ["C", 0.1667, 0.3333, 0.4171], ["C", 0.3333, 0.6667, 0.4171], ["C", 0.3333, 0.1667, 0.4171], ["C", 0.5, 0.5, 0.4171], ["C", 0.6667, 0.8333, 0.4171], ["C", 0.5, 1.0, 0.4171], ["C", 0.6667, 0.3333, 0.4171], ["C", 0.8333, 0.6667, 0.4171], ["C", 0.8333, 0.1667, 0.4171], ["Si", 1.0, 0.5, 0.376], ["Si", 0.1667, 0.8333, 0.376], ["Si", 0.0, 0.0, 0.376], ["Si", 0.1667, 0.3333, 0.376], ["Si", 0.3333, 0.6667, 0.376], ["Si", 0.3333, 0.1667, 0.376], ["Si", 0.5, 0.5, 0.376], ["Si", 0.6667, 0.8333, 0.376], ["Si", 0.5, 1.0, 0.376], ["Si", 0.6667, 0.3333, 0.376], ["Si", 0.8333, 0.6667, 0.376], ["Si", 0.8333, 0.1667, 0.376], ["C", 0.1667, 0.6667, 0.3623], ["C", 0.3333, 0.0, 0.3623], ["C", 0.1667, 0.1667, 0.3623], ["C", 0.3333, 0.5, 0.3623], ["C", 0.5, 0.8333, 0.3623], ["C", 0.5, 0.3333, 0.3623], ["C", 0.6667, 0.6667, 0.3623], ["C", 0.8333, 0.0, 0.3623], ["C", 0.6667, 0.1667, 0.3623], ["C", 0.8333, 0.5, 0.3623], ["C", 0.0, 0.8333, 0.3623], ["C", 0.0, 0.3333, 0.3623], ["H", 0.1667, 0.6667, 0.3391], ["H", 0.3333, 0.0, 0.3391], ["H", 0.1667, 0.1667, 0.3391], ["H", 0.3333, 0.5, 0.3391], ["H", 0.5, 0.8333, 0.3391], ["H", 0.5, 0.3333, 0.3391], ["H", 0.6667, 0.6667, 0.3391], ["H", 0.8333, 0.0, 0.3391], ["H", 0.6667, 0.1667, 0.3391], ["H", 0.8333, 0.5, 0.3391], ["H", 0.0, 0.8333, 0.3391], ["H", 0.0, 0.3333, 0.3391], ["Si", 0.9995, 0.5015, 0.9995], ["Si", 0.1713, 0.8388, 0.0003], ["Si", 0.0011, 0.9995, 0.0094], ["Si", 0.1596, 0.3318, 0.9995], ["Si", 0.327, 0.6633, 0.9991], ["Si", 0.3343, 0.1661, 0.9984], ["Si", 0.4963, 0.4978, 0.999], ["Si", 0.6663, 0.8275, 0.9994], ["Si", 0.5013, 0.9946, 0.9996], ["Si", 0.6664, 0.3318, 0.9977], ["Si", 0.8355, 0.6666, 0.9998], ["Si", 0.832, 0.1636, 0.9996], ["C", 0.1648, 0.6683, 0.0137], ["C", 0.3372, 0.0023, 0.0134], ["C", 0.168, 0.1677, 0.0135], ["C", 0.3294, 0.4971, 0.0129], ["C", 0.4998, 0.8282, 0.0132], ["C", 0.4996, 0.3325, 0.0125], ["C", 0.6663, 0.6633, 0.0131], ["C", 0.8318, 0.9971, 0.0139], ["C", 0.6664, 0.165, 0.0127], ["C", 0.832, 0.4988, 0.013], ["C", 0.001, 0.8326, 0.0145], ["C", 0.9963, 0.3325, 0.0136], ["Si", 0.1667, 0.667, 0.0543], ["Si", 0.335, 0.0008, 0.0542], ["Si", 0.1681, 0.1678, 0.0554], ["Si", 0.3325, 0.4998, 0.054], ["Si", 0.4995, 0.8316, 0.0541], ["Si", 0.5005, 0.333, 0.0537], ["Si", 0.6657, 0.6651, 0.0542], ["Si", 0.8321, 0.9994, 0.0556], ["Si", 0.6667, 0.1672, 0.0539], ["Si", 0.8322, 0.499, 0.054], ["Si", 0.0, 0.8322, 0.0558], ["Si", 0.9991, 0.334, 0.0543], ["C", 0.1667, 0.5, 0.0682], ["C", 0.3333, 0.8333, 0.0682], ["C", 0.1667, 1.0, 0.0682], ["C", 0.3333, 0.3333, 0.0682], ["C", 0.5, 0.6667, 0.0682], ["C", 0.5, 0.1667, 0.0682], ["C", 0.6667, 0.5, 0.0682], ["C", 0.8333, 0.8333, 0.0682], ["C", 0.6667, 1.0, 0.0682], ["C", 0.8333, 0.3333, 0.0682], ["C", 0.0, 0.6667, 0.0682], ["C", 0.0, 0.1667, 0.0682], ["Si", 0.1667, 0.5, 0.1092], ["Si", 0.3333, 0.8333, 0.1092], ["Si", 0.1667, 1.0, 0.1092], ["Si", 0.3333, 0.3333, 0.1092], ["Si", 0.5, 0.6667, 0.1092], ["Si", 0.5, 0.1667, 0.1092], ["Si", 0.6667, 0.5, 0.1092], ["Si", 0.8333, 0.8333, 0.1092], ["Si", 0.6667, 1.0, 0.1092], ["Si", 0.8333, 0.3333, 0.1092], ["Si", 0.0, 0.6667, 0.1092], ["Si", 0.0, 0.1667, 0.1092], ["C", 0.1667, 0.6667, 0.1229], ["C", 0.3333, 0.0, 0.1229], ["C", 0.1667, 0.1667, 0.1229], ["C", 0.3333, 0.5, 0.1229], ["C", 0.5, 0.8333, 0.1229], ["C", 0.5, 0.3333, 0.1229], ["C", 0.6667, 0.6667, 0.1229], ["C", 0.8333, 0.0, 0.1229], ["C", 0.6667, 0.1667, 0.1229], ["C", 0.8333, 0.5, 0.1229], ["C", 0.0, 0.8333, 0.1229], ["C", 0.0, 0.3333, 0.1229], ["Si", 0.1667, 0.6667, 0.1639], ["Si", 0.3333, 0.0, 0.1639], ["Si", 0.1667, 0.1667, 0.1639], ["Si", 0.3333, 0.5, 0.1639], ["Si", 0.5, 0.8333, 0.1639], ["Si", 0.5, 0.3333, 0.1639], ["Si", 0.6667, 0.6667, 0.1639], ["Si", 0.8333, 0.0, 0.1639], ["Si", 0.6667, 0.1667, 0.1639], ["Si", 0.8333, 0.5, 0.1639], ["Si", 0.0, 0.8333, 0.1639], ["Si", 0.0, 0.3333, 0.1639], ["C", 1.0, 0.5, 0.1774], ["C", 0.1667, 0.8333, 0.1774], ["C", 0.0, 0.0, 0.1774], ["C", 0.1667, 0.3333, 0.1774], ["C", 0.3333, 0.6667, 0.1774], ["C", 0.3333, 0.1667, 0.1774], ["C", 0.5, 0.5, 0.1774], ["C", 0.6667, 0.8333, 0.1774], ["C", 0.5, 1.0, 0.1774], ["C", 0.6667, 0.3333, 0.1774], ["C", 0.8333, 0.6667, 0.1774], ["C", 0.8333, 0.1667, 0.1774], ["Si", 1.0, 0.5, 0.2185], ["Si", 0.1667, 0.8333, 0.2185], ["Si", 0.0, 0.0, 0.2185], ["Si", 0.1667, 0.3333, 0.2185], ["Si", 0.3333, 0.6667, 0.2185], ["Si", 0.3333, 0.1667, 0.2185], ["Si", 0.5, 0.5, 0.2185], ["Si", 0.6667, 0.8333, 0.2185], ["Si", 0.5, 1.0, 0.2185], ["Si", 0.6667, 0.3333, 0.2185], ["Si", 0.8333, 0.6667, 0.2185], ["Si", 0.8333, 0.1667, 0.2185], ["C", 0.1667, 0.6667, 0.2322], ["C", 0.3333, 0.0, 0.2322], ["C", 0.1667, 0.1667, 0.2322], ["C", 0.3333, 0.5, 0.2322], ["C", 0.5, 0.8333, 0.2322], ["C", 0.5, 0.3333, 0.2322], ["C", 0.6667, 0.6667, 0.2322], ["C", 0.8333, 0.0, 0.2322], ["C", 0.6667, 0.1667, 0.2322], ["C", 0.8333, 0.5, 0.2322], ["C", 0.0, 0.8333, 0.2322], ["C", 0.0, 0.3333, 0.2322], ["H", 0.1667, 0.6667, 0.2554], ["H", 0.3333, 0.0, 0.2554], ["H", 0.1667, 0.1667, 0.2554], ["H", 0.3333, 0.5, 0.2554], ["H", 0.5, 0.8333, 0.2554], ["H", 0.5, 0.3333, 0.2554], ["H", 0.6667, 0.6667, 0.2554], ["H", 0.8333, 0.0, 0.2554], ["H", 0.6667, 0.1667, 0.2554], ["H", 0.8333, 0.5, 0.2554], ["H", 0.0, 0.8333, 0.2554], ["H", 0.0, 0.3333, 0.2554], ["La", 0.2909, 0.3313, 0.9294], ["O", 0.686, 0.2053, 0.7051], ["O", 0.9038, 0.5552, 0.841], ["O", 0.0456, 0.1885, 0.9031], ["La", 0.6477, 0.6937, 0.6629], ["O", 0.8674, 0.4981, 0.9102], ["La", 0.0736, 0.7035, 0.9304], ["O", 0.3388, 0.8211, 0.749], ["O", 0.6671, 0.3309, 0.9621], ["La", 0.6978, 0.3729, 0.872], ["O", 0.4291, 0.9038, 0.8989], ["O", 0.3172, 0.1518, 0.6292], ["O", 0.4848, 0.489, 0.6314], ["O", 0.1622, 0.7721, 0.8057], ["O", 0.6974, 0.185, 0.9024], ["O", 0.3075, 0.2997, 0.8333], ["La", 0.3013, 0.0083, 0.8264], ["La", 0.8864, 0.2963, 0.7366], ["O", 0.9152, 0.0758, 0.7497], ["La", 0.9244, 0.638, 0.7894], ["O", 0.9563, 0.8167, 0.9094], ["O", 0.9137, 0.5342, 0.7393], ["O", 0.9468, 0.7371, 0.6895], ["O", 0.6714, 0.3381, 0.6322], ["La", 0.6956, 0.5456, 0.7313], ["O", 0.6718, 0.1065, 0.7651], ["O", 0.0611, 0.3527, 0.7025], ["O", 0.2265, 0.2358, 0.6761], ["La", 0.4262, 0.3908, 0.7868], ["La", 0.4859, 0.7702, 0.9308], ["Ti", 0.3385, 0.8327, 0.661], ["O", 0.3382, 0.6763, 0.6313], ["O", 0.4929, 0.501, 0.9633], ["O", 0.4216, 0.1505, 0.7866], ["O", 0.5091, 0.9081, 0.8158], ["O", 0.6736, 0.856, 0.6291], ["La", 0.6808, 0.5434, 0.9309], ["La", 0.4173, 0.6851, 0.7218], ["O", 0.4936, 0.9914, 0.6323], ["La", 0.6632, 0.2366, 0.8019], ["O", 0.1776, 0.8296, 0.6323], ["La", 0.2105, 0.266, 0.7232], ["La", 0.4744, 0.0865, 0.7345], ["O", 0.2095, 0.6721, 0.6839], ["O", 0.9491, 0.4199, 0.7939], ["O", 0.5048, 0.6302, 0.8102], ["La", 0.206, 0.4484, 0.6596], ["O", 0.4553, 0.3042, 0.7316], ["La", 0.1109, 0.7743, 0.7229], ["La", 0.4281, 0.5267, 0.8569], ["O", 0.3223, 0.9674, 0.6861], ["La", 0.4718, 0.2919, 0.6652], ["O", 0.8297, 0.9342, 0.6913], ["La", 0.9085, 0.3133, 0.9297], ["La", 0.3143, 0.6827, 0.7955], ["La", 0.6316, 0.0022, 0.8654], ["Ti", 0.9927, 0.4486, 0.8324], ["La", 0.8968, 0.9663, 0.9343], ["O", 0.3113, 0.6592, 0.9642], ["O", 0.3262, 0.1699, 0.9631], ["O", 0.5401, 0.1584, 0.8464], ["O", 0.684, 0.8298, 0.964], ["O", 0.8332, 0.1423, 0.9646], ["O", 0.908, 0.7842, 0.7539], ["O", 0.182, 0.5002, 0.8381], ["O", 0.857, 0.6852, 0.9646], ["O", 0.6724, 0.4549, 0.7847], ["La", 0.7128, 0.0585, 0.6651], ["O", 0.0933, 0.9849, 0.8484], ["O", 0.8281, 0.6702, 0.631], ["O", 0.1382, 0.3139, 0.9647], ["O", 0.4994, 0.325, 0.9078], ["O", 0.307, 0.4861, 0.7591], ["O", 0.0285, 0.4905, 0.6292], ["O", 0.9903, 0.0147, 0.6281], ["O", 0.8686, 0.2721, 0.8475], ["La", 0.8594, 0.7968, 0.8638], ["O", 0.726, 0.8795, 0.8989], ["O", 0.6729, 0.4974, 0.6837], ["O", 0.001, 0.5053, 0.9641], ["O", 0.4123, 0.5237, 0.6897], ["O", 0.6599, 0.7659, 0.7403], ["O", 0.5032, 0.98, 0.9646], ["O", 0.1702, 0.8585, 0.9655], ["O", 0.0962, 0.0033, 0.72], ["La", 0.0606, 0.1776, 0.8512], ["O", 0.5008, 0.8439, 0.6804], ["Ti", 0.8949, 0.9253, 0.728], ["La", 0.4791, 0.1147, 0.9297], ["La", 0.6961, 0.9047, 0.7874], ["O", 0.3791, 0.549, 0.9044], ["O", 0.6586, 0.5743, 0.8724], ["La", 0.1007, 0.9783, 0.664], ["La", 0.8876, 0.5328, 0.6614], ["O", 0.8152, 0.9653, 0.8337], ["O", 0.8534, 0.1872, 0.629]]}, "definitions": "The barrier for holes is the channel's valence edge less the insulator's, and that for electrons is the insulator's conduction edge less the channel's. By our own rule, the glass's valence edge passes over one filled level for every 20 anions, which in oxides usually puts it 0.2 to 0.7 eV under the highest, and with nitrogen can put it further. Its conduction edge passes over up to as many empty levels that are spread over fewer than ten atoms.", "run_times": ["r²SCAN and HSE06 on the channel's crystal (8 atoms): 8 s on 16 vCPUs (Intel Xeon).", "melt, quench and vibrations of the glass with PET-MAD, 6 runs (92 atoms): 1,781 to 1,910 s each on 4 vCPUs (AMD EPYC).", "r²SCAN relaxation of the glass in the DFT code, 6 runs (92 atoms): 167 to 620 s each on 16 vCPUs (AMD EPYC).", "levels of the glass in the DFT code, once with HSE06 and twice with dielectric-dependent PBE0, 6 runs (92 atoms): 241 to 458 s each on 16 vCPUs (AMD EPYC, Intel Xeon).", "melt and quench of the insulator on the channel with PET-MAD, 10 runs (264 atoms): 790 to 2,253 s each on 16 vCPUs (AMD EPYC, Intel Xeon).", "r²SCAN relaxation of the stack in the DFT code, 10 runs (360 atoms): 262 to 537 s each on 16 vCPUs (Intel Xeon)."]}